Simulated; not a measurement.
{"formula": "V2O5", "space_group": "C2/m", "property": "effective masses", "method": {"name": "r²SCAN without spin–orbit coupling or phonons, as the bare bands' conductivity masses, averaged over each edge's carriers at 300 K", "program": "The DFT code and BoltzTraP2 26.3.1", "known_error": "In our tests against HSE06 with spin–orbit coupling, r²SCAN's mean masses were 8% off for the electrons of 12 semiconductors and 13% off for the holes of nine, which were mostly too light."}, "notes": ["The layers lie in the ab plane.", "By the lengths of its bonds it only just counts as layered, so the mass within its layers needn't be that of separate sheets.", "A carrier's mass is the harmonic mean over directions.", "The distance to the next band is the least at one k-point, among the states within 0.1 eV of the edge.", "Coordinates of k are in the reciprocal axes of the conventional cell.", "The remaining notes are on the crystal's structure and ground state.", "In our tests on thirteen oxides of pentavalent V, the gap in r²SCAN was from 13% narrower than the measured one to 30% wider, and more often wider."], "caution": "The crystal's structure or ground state is in some doubt; see the notes after the results.", "values": {"electron_mass_mₑ": 2.8, "electron_masses_by_direction_mₑ": {"along b": 1.4, "at 8° from the normal to the bc plane": 3.5, "at 8° from c": 12}, "electron_mass_within_layers_mₑ": 2.0, "electron_density_of_states_mass_mₑ": 3.4, "effective_density_of_conduction_states_at_300_K_per_cm3": 1.6e+20, "conduction_bottom_at": "zone-boundary point k = (1, 0, 0)", "distance_to_the_next_conduction_band_eV": 1.38, "hole_mass_mₑ": 2.8, "hole_masses_by_direction_mₑ": {"at 15° from the normal to the ab plane": 1.1, "at 15° from a": 9.8, "along b": 29}, "hole_mass_within_layers_mₑ": 10, "hole_density_of_states_mass_mₑ": 7.0, "effective_density_of_valence_states_at_300_K_per_cm3": 4.6e+20, "valence_top_at": "zone-boundary point k = (1, 0, −0.5)", "distance_to_the_next_valence_band_eV": 0.09}, "structure": {"cell": {"a": 11.46, "b": 3.545, "c": 4.395, "beta": 90.1}, "sites": [["V", "4i", 0.1483, 0, 0.1108], ["O", "2a", 0, 0, 0], ["O", "4i", 0.1456, 0, 0.4688], ["O", "4i", 0.3186, 0, -0.0035]], "relaxed_in": "r²SCAN", "starting_structure": "a calculated one from the Open Quantum Materials Database"}, "ground_state": {"method": "r²SCAN", "program": "dft", "energy_above_hull_meV_per_atom": 13, "magnetic_order": "none"}, "notes_on_the_results": {"notes": ["The remaining notes are on the crystal's structure and ground state.", "The crystal lies 13 meV per atom above another structure of this formula, one from our own calculations in space group P4/n."]}, "run_times": {"this_property": ["r²SCAN single point with band energies, 5 runs (7 atoms, 120 k-points): from 8 s (bands at 262 k-points) to 12 s (bands at 320 k-points) on 4 vCPUs (AMD EPYC), summing to 48 s.", "BoltzTraP2, band interpolation and Boltzmann transport (7 atoms, 4 bands, 682 irreducible k-points): 17 s on 4 vCPUs (Intel Xeon).", "Together these used 4.3 vCPU-minutes."]}}